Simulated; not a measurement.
{"formula": "BaGeP2", "space_group": "C2/c", "property": "relaxed structure and formation energy", "method": {"name": "r²SCAN+rVV10", "program": "dft"}, "notes": ["A learned potential took the relaxation's first steps, and DFT finished it. No distortion of lower symmetry was looked for, except any that an order of spins or orbitals brings, so the crystal may be unstable against one.", "The hull is built from a list of measured and predicted phases of these elements, in the same method. Most of those were relaxed by a learned potential and then loosely by DFT, which in a few left the potential's cell as it was.", "A label such as Ba1 counts that element's sites, in the structure's order.", "The formation energy is relative to bcc Ba, diamond Ge and black P (measured enthalpies usually start from red P or else from white P, which lies higher)."], "caution": "Some of these results are doubtful; see the notes after them.", "values": {"formation_energy_eV_per_atom": -0.756, "energy_above_hull_meV_per_atom": 25, "cohesive_energy_eV_per_atom": 4.1, "band_gap_eV": 1.01, "gap_is_direct": false, "least_direct_gap_eV": 1.03, "density_g_per_cm3": 4.39, "volume_Å3_per_atom": 25.69, "magnetic_order": "none", "dimensions_of_bonding": 3, "is_polar": false, "nearest_neighbours_Å": {"Ge–P": 2.32, "Ba–P": 3.15}, "neighbours": {"Ba1": "8 P (6 at 3.15 to 3.31 and 2 at 3.78 to 3.80 Å) and 2 Ba at 3.75 and 3.76 Å", "Ba2": "8 P (6 at 3.23 to 3.33 and 2 at 3.80 to 3.81 Å), 2 Ge at 3.74 and 3.76 Å and 2 Ba at 3.75 and 3.76 Å", "Ge1 and Ge2": "4 P at 2.32 to 2.35 Å [GeP₄ tetrahedron, angles 106 to 116°]", "P1, P2 and P5": "2 Ge at 2.32 Å (102 to 103° apart) and 4 Ba at 3.31 to 3.33 Å", "P3 and P4": "2 Ge at 2.34 to 2.35 Å (106 to 107° apart) and 4 Ba (2 at 3.15 to 3.25 and 2 at 3.78 to 3.81 Å)"}, "shortest_distances_of_other_pairs_Å": {"Ge–Ge": 3.61}, "lowest_mixture_of_other_formulas": [{"formula": "BaGe2P2", "space_group": "P4_2mc", "share_of_atoms": 0.625, "formation_energy_eV_per_atom": -0.64, "structure_is_from": "the Materials Project"}, {"formula": "BaP2", "space_group": "P2_1/c", "share_of_atoms": 0.375, "formation_energy_eV_per_atom": -1.016, "structure_is_from": "the Materials Project"}], "energy_above_that_mixture_meV_per_atom": 25}, "structure": {"cell": {"a": 10.617, "b": 10.615, "c": 14.821, "beta": 100.19}, "sites": [["Ba", "8f", 0.0357, 0.1866, 0.3958], ["Ba", "8f", 0.2162, 0.4366, 0.1128], ["Ge", "8f", 0.1032, 0.1885, 0.6644], ["Ge", "8f", 0.1455, 0.4375, 0.8343], ["P", "4e", 0, 0.4253, 0.25], ["P", "4e", 0, 0.948, 0.25], ["P", "8f", 0.0458, 0.3138, 0.9317], ["P", "8f", 0.2056, 0.0619, 0.5693], ["P", "8f", 0.2389, 0.187, 0.2506]], "relaxed_in": "r²SCAN+rVV10", "before_relaxation": {"source": "a calculated one from the Alexandria database", "space_group": "C2/c", "cell": {"a": 10.777, "b": 10.77, "c": 14.941, "beta": 100.41}, "sites": [["Ba", "8f", 0.028, 0.1792, 0.3963], ["Ba", "8f", 0.2083, 0.4467, 0.1136], ["Ge", "8f", 0.1033, 0.188, 0.6641], ["Ge", "8f", 0.1451, 0.4366, 0.8341], ["P", "4e", 0, 0.4232, 0.25], ["P", "4e", 0, 0.9456, 0.25], ["P", "8f", 0.0376, 0.3219, 0.9319], ["P", "8f", 0.1984, 0.0537, 0.5695], ["P", "8f", 0.2387, 0.1909, 0.2489]]}}, "notes_on_the_results": {"notes": ["Through its 8 P, Ba1 shares faces with 3 Ba, edges with 6 Ba and 5 Ge, and corners with 2 Ba and 6 Ge. Through its 8 P, Ba2 shares faces with 2 Ba, edges with 6 Ba and 7 Ge, and corners with 6 Ba and 2 Ge. Through its 4 P, each Ge shares edges with 6 Ba, and corners with 4 Ba and 4 Ge (Ge–P–Ge 102 to 107°).", "Another structure of this formula, one built by analogy in space group I-42d, lies 34 meV per atom above the crystal.", "No moments survive from a start with parallel spins.", "The band gap is indirect, from a point near k = (0.19, 0.17, −0.11) to Γ. At their nearest, the two edges' k-points lie 0.15 Å⁻¹ apart. The least direct gap lies at Γ. Here k is in the reciprocal axes of the conventional cell.", "At its size, the gap in r²SCAN+rVV10 is typically 20 to 40% too narrow, by our tests, and can be under half the real one."], "on_the_method": {"known_error": "On compounds with a large volume per atom in our tests, it missed measured formation enthalpies by 0.06 eV per atom and volumes by 1.7% on average. Its competing phases and elements may have used any of our builds. Put on one zero, their energies agreed within 0.13 meV per atom in nine of ten, but about one magnetic run in fifty ended in another state."}}, "run_times": {"relaxation_and_ground_state": ["The learned potential PET-MAD, first guess at the structure, which DFT may not use (32 atoms): 15 s on 4 vCPUs (AMD EPYC).", "r²SCAN+rVV10 single point, 2 runs (32 atoms): 18 s (48 k-points) and 19 s (16 k-points, spin-polarised) on 16 vCPUs (AMD EPYC).", "r²SCAN+rVV10 relaxation (32 atoms, 16 k-points, 5 steps): 21 s on 16 vCPUs (AMD EPYC).", "r²SCAN+rVV10 single point with band energies, 2 runs (32 atoms, 16 k-points): 20 s (bands at 20 k-points) and 44 s (bands at 52 k-points) on 16 vCPUs (AMD EPYC).", "Together these used 34 vCPU-minutes."]}}